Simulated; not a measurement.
{"formula": "Ca4AlTi3Si4O19F", "space_group": "P-1", "property": "spin–orbit splittings at the band edges", "method": {"name": "r²SCAN with spin–orbit coupling", "program": "dft", "known_error": "In our tests on 11 semiconductors with no atom heavier than tellurium, r²SCAN's split-off energies were typically 5% under the measured ones (in Carrier and Wei, arXiv:cond-mat/0403409), while its gaps are usually too narrow, and its spin splittings have had only one test against measurement (Sakano et al., arXiv:1205.3005)."}, "notes": ["The bands, and so the gap, were made self-consistent with spin–orbit coupling, with no atom moved.", "The crystal has an inversion, which with time reversal keeps every level twofold, so no band's spins are split.", "But for a few atoms, the crystal's cell is nearly 4 copies of a smaller one. The smaller cell's bands and phonon branches are folded into this one's zone, so a gap may be direct, or a state or mode lie at Γ, only by that folding.", "Coordinates of k are in the reciprocal axes of the conventional cell.", "The remaining notes are on the crystal's structure and ground state.", "In a wide-gap oxide of Ti, V, Nb, Ta, Mo or W, the gap in r²SCAN is typically 0 to 15% below the measured edge of absorption, by our tests."], "values": {"r²SCAN_gap_without_the_coupling_eV": 3.54, "r²SCAN_gap_with_the_coupling_eV": 3.54, "valence_top_at": "near k = (0.17, 0.21, 0.17)", "conduction_bottom_at": "Γ", "valence_spin_splitting_meV": 0, "valence_spin_splitting_coefficient_α_eV_Å": 0, "conduction_spin_splitting_meV": 0, "conduction_spin_splitting_coefficient_α_eV_Å": 0}, "structure": {"cell": {"a": 5.418, "b": 7.016, "c": 19.793, "alpha": 89.07, "beta": 83.59, "gamma": 75.81}, "sites": [["Ca", "2i", 0.0874, 0.3293, 0.417], ["Ca", "2i", 0.1623, 0.4204, 0.8355], ["Ca", "2i", 0.3364, 0.0828, 0.6692], ["Ca", "2i", 0.4194, 0.1641, 0.0815], ["Al", "1a", 0, 0, 0], ["Al", "1c", 0, 0.5, 0], ["Ti", "1f", 0.5, 0, 0.5], ["Ti", "1h", 0.5, 0.5, 0.5], ["Ti", "2i", 0.2509, 0.2472, 0.2483], ["Ti", "2i", 0.2512, 0.7468, 0.2473], ["Si", "2i", 0.1019, 0.8289, 0.4193], ["Si", "2i", 0.1439, 0.9249, 0.8338], ["Si", "2i", 0.3508, 0.5818, 0.6717], ["Si", "2i", 0.3965, 0.6689, 0.0754], ["O", "2i", 0.0652, 0.2077, 0.1681], ["O", "2i", 0.0662, 0.7278, 0.6892], ["O", "2i", 0.0913, 0.1088, 0.7811], ["O", "2i", 0.0951, 0.7438, 0.3434], ["O", "2i", 0.1494, 0.0043, 0.9104], ["O", "2i", 0.158, 0.6448, 0.4718], ["O", "2i", 0.1611, 0.514, 0.2306], ["O", "2i", 0.1827, 0.0254, 0.563], ["O", "2i", 0.1861, 0.5358, 0.0736], ["O", "2i", 0.3097, 0.4631, 0.9423], ["O", "2i", 0.3122, 0.9608, 0.4206], ["O", "2i", 0.3278, 0.8617, 0.026], ["O", "2i", 0.3407, 0.9791, 0.265], ["O", "2i", 0.3445, 0.4968, 0.5958], ["O", "2i", 0.4025, 0.7497, 0.1523], ["O", "2i", 0.4068, 0.3978, 0.7241], ["O", "2i", 0.41, 0.2678, 0.4827], ["O", "2i", 0.4295, 0.7799, 0.8154], ["O", "2i", 0.4392, 0.2861, 0.3271], ["F", "2i", 0.0797, 0.2337, 0.018]], "relaxed_in": "r²SCAN", "starting_structure": "a calculated one from the Materials Project"}, "ground_state": {"method": "r²SCAN", "program": "dft", "energy_above_hull_meV_per_atom": 3, "magnetic_order": "none"}, "notes_on_the_results": {"notes": ["Without the coupling, neither edge is a threefold level that lies clear of the other bands, so no split-off energy is given."]}, "run_times": {"this_property": ["r²SCAN+SOC single point with band energies (64 atoms, 16 k-points, with a search for the band edges over many further k-points): 89 s on 16 vCPUs (AMD EPYC)."]}}